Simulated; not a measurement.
{"formula": "Ba2Co2AlF11", "space_group": "P3_2", "property": "refractive index and optical absorption", "method": {"name": "r²SCAN+U by independent particles, moved to HSE06's gap, without excitons, local fields, phonons or spin–orbit coupling", "program": "dft", "known_error": "We have no test on magnets, and in our tests on 54 other crystals with direct gaps over 1.2 eV, it missed the refractive index measured below the gap by 3% on average."}, "notes": ["In a magnet one shift for all transitions is crude, and those within an ion's own shell, which colour many such crystals, are missing.", "The onsets share the error of HSE06's gap. In our tests on 44 magnetic insulators of 3d metals, HSE06 missed the measured gap, mostly an edge of absorption, by 0.7 eV on average, and was usually too wide.", "The remaining notes are on the crystal's structure and ground state.", "In our tests on five chlorides and bromides, the gap in r²SCAN with a U was up to 1.5 eV too narrow. We have tested no fluoride, whose gap may be several eV too narrow.", "r²SCAN+U can choose the wrong magnetic order, or give one to a crystal that really has none."], "caution": "The crystal's structure or ground state is in some doubt; see the notes after the results.", "structure": {"cell": {"a": 7.318, "c": 14.135}, "sites": [["Ba", "3a", 0.0159, 0.1725, 0], ["Ba", "3a", 0.5266, 0.2028, 0.802], ["Co", "3a", 0.1042, 0.4783, 0.7455], ["Co", "3a", 0.3286, 0.3138, 0.5867], ["Al", "3a", 0.1674, 0.5054, 0.2644], ["F", "3a", 0.0329, 0.1781, 0.5474], ["F", "3a", 0.0842, 0.3971, 0.1525], ["F", "3a", 0.0707, 0.7253, 0.0548], ["F", "3a", 0.0756, 0.6023, 0.6049], ["F", "3a", 0.2171, 0.564, 0.8906], ["F", "3a", 0.2288, 0.5879, 0.3865], ["F", "3a", 0.2489, 0.0084, 0.6457], ["F", "3a", 0.3099, 0.1219, 0.1128], ["F", "3a", 0.4259, 0.3911, 0.9408], ["F", "3a", 0.4141, 0.3245, 0.4498], ["F", "3a", 0.5746, 0.2008, 0.2904]], "relaxed_in": "r²SCAN+U (U = 2.3 eV on Co)", "starting_structure": "a calculated one from the Materials Project"}, "values": {"refractive_index_at_long_wavelengths": 1.52, "electronic_permittivity": 2.3, "refractive_index_at_589_nm": 1.53, "refractive_index_at_589_nm_by_polarisation": {"across c": 1.53, "along c": 1.52}, "birefringence_at_long_wavelengths": 0.004, "birefringence_at_589_nm": 0.004, "abbe_number": 86, "onset_of_direct_absorption_at_1_per_μm_eV": 6.31, "onset_above_band_gap_eV": 1.33, "onset_of_direct_absorption_at_10_per_μm_eV": 8.58, "direct_absorption_at_589_nm_per_μm": 0, "efficiency_of_an_ideal_solar_cell_0.5_μm_thick_by_direct_absorption_percent": 0.0}, "ground_state": {"method": "r²SCAN+U", "program": "dft", "energy_above_hull_meV_per_atom": 32, "magnetic_order": "ferrimagnetic", "kind_of_order_is_decided_in_this_method": false}, "notes_on_the_results": {"notes": ["Every transition is moved up by 1.13 eV, which makes the least direct gap 4.98 eV, as in HSE06. That is also its band gap.", "The transition across r²SCAN+U's least direct gap, at Γ, is forbidden or nearly so: its Kane energy 2|p|²/m is under 0.01 eV. No transition at that point up to 3.0 eV higher has a mean Kane energy of 1 eV.", "Direct absorption that is under 1 per μm, but can still matter in a thick piece, begins at the least direct gap of 4.98 eV.", "Some polarisation reaches 1 per μm at 6.30 eV, and at 6.58 eV all of them do, a spread of 0.28 eV. By axis, it is first reached at 6.56 eV across c and 6.30 eV along c. In between, the strongest absorption falls back to 0.49 per μm, at 6.51 eV.", "The remaining notes are on the crystal's structure and ground state.", "The magnetic order is undecided, since the lowest states are too close to rank with confidence. Its opposed Co moments are equal, as in an antiferromagnet, and it counts as ferrimagnetic only because no symmetry relates their sites."]}, "run_times": {"this_property": ["HSE06 single point with band energies (48 atoms, 9 k-points, bands at 8 k-points, spin-polarised): 8.7 min on 32 vCPUs (Intel Xeon).", "r²SCAN+U single point with independent-particle optics (48 atoms, 72 k-points, 402 bands, k·p interpolation between the k-points, spin-polarised): 9.3 min on 16 vCPUs (AMD EPYC).", "r²SCAN+U single point with independent-particle optics (48 atoms, 72 k-points, 1 k-point for the optics, 142 empty bands, spin-polarised): 30 min on 16 vCPUs (AMD EPYC).", "Together these used 15 vCPU-hours."]}}